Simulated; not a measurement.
{"fragment": "BHOC(CH3)(CHC(CH3)(O))", "formula": "BC5H8O2", "face": "Ni(111)", "about": "Part of a network of reactions for the thermal atomic layer deposition of Ni on itself. The slab was cut from the crystal at rev-vdW-DF2's lattice (a = 3.497 Å), and is 6.1 Å thick, with its lowest 50% of atoms held. It's a magnet in rev-vdW-DF2, with up to 0.7 μB on an atom, and the learned potentials that proposed its structures take no spin. In rev-vdW-DF2's tests of this slab with Cl, CO and an adatom, a finer k-mesh than the energies' moved an energy of adsorption by up to 0.01 eV (0.8%), a wider cell (where the site was the same) by 0.007 eV (0.4%), and more held layers by 0.01 eV (0.6%), where the percentages are of those energies' mean size. r²SCAN+rVV10 makes the clean slab a stronger magnet than rev-vdW-DF2 does (0.81 μB an atom against 0.65), and can stand apart on it: counted from CH₄ and H₂, it puts a C atom 0.48 eV higher, against at most 0.13 on the pure metals without spin.", "method": "Plane-wave PAW DFT. rev-vdW-DF2 made the structures and vibrations, from starts that learned potentials proposed, and r²SCAN+rVV10, optB88-vdW and RPBE are single points on those structures. optB88-vdW is close kin to rev-vdW-DF2, so their agreement shows little, and RPBE has no dispersion, so it binds large fragments too weakly. A star marks what is adsorbed. Each fragment is alone in its cell on a clean face, where a film that grows is crowded and rough. Energies are electronic, with no zero-point energy unless they say so. The slab is Ni64, with its lowest 32 atoms held, in a cell of 0.85 nm² by 22.5 Å, with a dipole correction. Its k-mesh is 2×2 shifted for structures and 3×3 shifted for energies, which are extrapolated from a Gaussian smearing of 0.2 eV. Each energy had a search for lower electronic states. rev-vdW-DF2's also tested for a magnet, and the other methods have spin only where it found one. Free molecules and solids were relaxed in rev-vdW-DF2 too, in cells and meshes of their own, and each method has one cutoff for them and the slab. Atoms count as bonded within 1.22 times the sum of their covalent radii plus 0.1 Å, and hollows of different stacking aren't told apart. Wavenumbers are with the slab held still, so by the reduced mass the stretch of a bond to one of its atoms is too low, by up to about half where that atom is much the lighter.", "search": "The learned potential PET-MAD relaxed 112 starts, which were made by docking it at random sites. It then tried 96 changes to the lowest. Another learned potential relaxed 144 more starts. DFT relaxed 5 of the proposed structures.", "known_errors": ["Against 9 binding energies of H, O and small molecules on Ru, Rh and Ir, derived from measurements, the mean absolute error was 0.33 eV (29% of the mean size) in rev-vdW-DF2, 0.49 (43%) in r²SCAN+rVV10, 0.33 (29%) in optB88-vdW and 0.29 (25%) in RPBE. In rev-vdW-DF2, all of them were too strong. RPBE's error is mostly that of NH₃ and two alkanes, which it binds too weakly or not at all. In rev-vdW-DF2, 7 differences between them of over 0.2 eV (0.61 on average) were 25% off, and 100% had the right sign. So rev-vdW-DF2 missed our pass mark (0.2 eV and 25%, with differences under 50% off and 85% right in sign). Trends between faces are barely tested. No measured case had a halogen, a precursor or a large ligand, or was on Mo or a compound.", "A random 75 early fragments were searched again, about three times as hard and from another seed. In rev-vdW-DF2 that found a state over 0.1 eV lower (3% of a mean formation energy) in 6 of them, by at most 0.8 eV. The larger ones among them had had about 50 to 65 starts on PET-MAD, where later ones have 112."], "first_starts_that_became_something_else_on_PET-MAD": {"cyclo[BC(CH3)(CHC(CH3)(O))O]* + H*": 21, "cyclo[BHC(CH3)(CHC(CH3)(O))O]*": 10, "BOC(CH3)(CHC(CH3)(O))* + H*": 6, "cyclo[BHOC(CH3)CHC(CH3)O]*": 5, "others": 3}, "formation_energy_eV": {"reaction": "BH3(g) + 2 H2O(g) + 5 CH4(g) → BHOC(CH3)(CHC(CH3)(O))* + 9.5 H2(g)", "rev-vdW-DF2": 2.13, "r²SCAN+rVV10": 2.52, "optB88-vdW": 2.16, "RPBE": 5.21, "range": "3.08 eV, 102% of their mean size (0.39 eV without RPBE)", "signs": "agree"}, "in_rev-vdW-DF2": {"bonded": "B to 3 Ni; H to 1 Ni; C to 1 Ni (×2); C to 2 Ni; O to 2 Ni", "bonds_to_the_slab_Å": {"B1–Ni(s)": [1.98, 1.99, 2.06], "H2–Ni(s)": [1.64], "C4–Ni(s)": [2.02], "C9–Ni(s)": [2.17, 2.31], "C11–Ni(s)": [2.0], "O16–Ni(s)": [1.98, 2.07]}, "own_bonds_Å": {"B1–H2": 1.33, "B1–O3": 1.38, "O3–C4": 1.42, "C4–C5": 1.5, "C4–C9": 1.45, "C9–C11": 1.46, "C11–C12": 1.51, "C11–O16": 1.35}, "bader_charge_e": -0.56, "bader_charges_e": {"B1": 1.13, "O3": -1.28, "C4": 0.39, "C5": 0.04, "C9": -0.12, "C11": 0.52, "C12": 0.02, "O16": -1.02}, "work_function_eV": {"clean": 5.33, "with_it": 4.35}, "d_band_centre_of_the_bonded_atoms_when_clean_eV": -1.46, "moment_of_the_cell_μB": {"clean": 41.45, "with_it": 39.43}, "largest_move_of_a_slab_atom_Å": 0.25, "wavenumbers_cm-1": "82 120 135 167 179 210 221 239 260 284 304 316 357 403 429 459 491 517 542 614 744 824 868 931 979 989 996 1062 1146 1168 1205 1228 1286 1341 1348 1370 1403 1405 1416 1425 1741 2906 2909 2968 2978 3017 3021 3024", "poses_and_their_eV_above_it_on_the_structures_mesh": [["B to 3 Ni; H to 1 Ni; C to 1 Ni (×2); C to 2 Ni; O to 2 Ni", 0.0], ["B to 3 Ni; H to 1 Ni; C to 1 Ni (×3); O to 2 Ni", 0.13], ["B to 3 Ni; H to 1 Ni; C to 1 Ni (×3); O to 1 Ni", 0.13], ["B to 3 Ni; H to 1 Ni; C to 1 Ni (×2); C to 2 Ni; O to 1 Ni", 0.19], ["B to 3 Ni; H to 1 Ni; C to 1 Ni (×2); C to 2 Ni; O to 1 Ni", 0.29]], "structure_Å": "B1 0.00 0.00 1.43; H2 -0.09 1.28 1.78; O3 0.02 -0.87 2.49; C4 -0.03 -2.26 2.20; C5 1.00 -2.99 3.01; H6 0.82 -2.80 4.08; H7 0.97 -4.07 2.82; H8 2.01 -2.62 2.76; C9 -1.34 -2.87 2.02; H10 -1.40 -3.90 2.40; C11 -2.62 -2.18 1.97; C12 -3.72 -2.65 2.89; H13 -3.55 -2.23 3.90; H14 -4.70 -2.28 2.53; H15 -3.75 -3.74 2.95; O16 -2.65 -0.87 1.63; Ni(s) 1.16 -0.65 -0.05; Ni(s) -0.11 1.52 0.16; Ni(s) -1.39 -0.58 0.01; Ni(s) -0.10 -2.75 0.24; Ni(s) -2.60 -2.84 0.08; Ni(s) -3.85 -0.62 0.07"}, "run_times": ["a search for a fragment's poses with the learned potential PET-MAD (80 atoms): 690 s on 16 vCPUs (Intel Xeon).", "relaxations with a learned potential, and not DFT (80 atoms): 32 s on one shared H100.", "rev-vdW-DF2 relaxation of a slab, 6 runs (64 to 80 atoms): 78 to 225 s each on 16 vCPUs (AMD EPYC, Intel Xeon).", "rev-vdW-DF2 single point on a slab, with a search for lower electronic states, 3 runs (64 to 80 atoms): 137 to 168 s each on 16 vCPUs (AMD EPYC, Intel Xeon).", "r²SCAN+rVV10 single point on a slab, with a search for lower electronic states, 2 runs (64 to 80 atoms): 550 to 924 s each on 16 vCPUs (Intel Xeon).", "optB88-vdW single point on a slab, with a search for lower electronic states, 2 runs (64 to 80 atoms): 158 to 190 s each on 16 vCPUs (AMD EPYC).", "RPBE single point on a slab, with a search for lower electronic states, 2 runs (64 to 80 atoms): 153 to 316 s each on 16 vCPUs (AMD EPYC, Intel Xeon).", "rev-vdW-DF2 force constants of an adsorbate by finite differences in the DFT code, 3 runs (80 atoms): 556 to 1,956 s each on 16 vCPUs (AMD EPYC, Intel Xeon)."]}